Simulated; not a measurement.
{"formula": "CsRb2CrH6", "space_group": "Fm-3m", "property": "effective masses", "method": {"name": "r²SCAN without spin–orbit coupling or phonons, as the bare bands' conductivity masses, averaged over each edge's carriers at 300 K", "program": "The DFT code and BoltzTraP2 26.3.1", "known_error": "We have no test on magnets or on bands as narrow as its holes', whose masses depend strongly on the functional, and whose real carriers often hop as small polarons."}, "notes": ["The distance to the next band is the least at one k-point, among the states within 0.1 eV of the edge.", "The masses are averaged over magnetic domains.", "The moments are held in their order, which a real crystal may have lost at 300 K. Another order, even of nearly the same energy, can halve or double a heavy mass.", "Values are capped at 50 mₑ. A heavier mass is only rough, and the interpolation's noise can make it far too light.", "The remaining notes are on the crystal's structure and ground state.", "r²SCAN can choose the wrong magnetic order, or give one to a crystal that really has none."], "caution": "The crystal's structure or ground state is in some doubt; see the notes after the results.", "structure": {"cell": {"a": 9.052}, "sites": [["Cs", "4a", 0, 0, 0], ["Rb", "8c", 0.25, 0.25, 0.25], ["Cr", "4b", 0.5, 0.5, 0.5], ["H", "24e", 0.3081, 0, 0]], "relaxed_in": "r²SCAN", "starting_structure": "a calculated one from the Alexandria database"}, "values": {"electron_mass_mₑ": 0.7, "electron_density_of_states_mass_mₑ": 1.4, "effective_density_of_conduction_states_at_300_K_per_cm3": 4.3e+19, "distance_to_the_next_conduction_band_of_its_spin_eV": 0.7, "hole_mass_mₑ": "over 50", "hole_density_of_states_mass_mₑ": "over 50", "distance_to_the_next_valence_band_of_its_spin_eV": 0.0}, "ground_state": {"method": "r²SCAN", "program": "dft", "energy_above_hull_meV_per_atom": 35, "magnetic_order": "antiferromagnetic"}, "notes_on_the_results": {"notes": ["Holes: 200 mₑ in all directions. Their density-of-states mass, with all bands and valleys, is 51 mₑ. At the edge's own wavevector, the next band of its spin lies 0.01 eV lower. Among the states within 0.1 eV of the edge, that vertical distance falls to zero.", "The magnetic cell is twice as large as the crystal's primitive cell. That folds the bands, so the next band can be the same one, brought from another wavevector.", "The remaining notes are on the crystal's structure and ground state.", "The crystal's relaxation began in space group Pmmn with 20 atoms in the primitive cell, and ended within 0.03 Å of the higher symmetry of space group Fm-3m.", "Without a U, the gap in r²SCAN of a compound with moments on an open d shell can be several times too narrow."]}, "run_times": {"this_property": ["r²SCAN single point with band energies, 5 runs (20 atoms, 96 k-points, spin-polarised): from 14 s (bands at 57 k-points) to 58 s (bands at 320 k-points) on 16 vCPUs (Intel Xeon), summing to 3.3 min.", "BoltzTraP2, band interpolation and Boltzmann transport (20 atoms, 8 bands, 570 irreducible k-points): 7 s on 4 vCPUs (Intel Xeon).", "Together these used 53 vCPU-minutes."]}}